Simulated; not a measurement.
{"formula": "Cu2CoSnS4", "space_group": "I-42m", "property": "a calculation that gave no result", "of": "a U for most anions' p and metals' d shells, and the gap", "method": {"name": "ACBN0, starting from the crystal as relaxed in r²SCAN", "program": "Octopus 16.4", "in_general": "ACBN0 gives most anions' p shells and most metals' filled or filling d shells a U, from their Hartree–Fock energy, self-consistently in PBEsol without spin–orbit coupling. Its orbitals aren't orthogonalised, which can change gaps by 1 eV. A magnet starts from its ground state's order, and its orbitals' states aren't searched. On 67 crystals, four magnetic, our tests missed measured gaps by 0.5 eV on average, and by up to 2.4. Our own scripts read the gaps from them."}, "notes": ["Its times may leave out other runs that it had begun."], "structure": {"cell": {"a": 5.382, "c": 10.712}, "sites": [["Cu", "4d", 0, 0.5, 0.25], ["Co", "2a", 0, 0, 0], ["Sn", "2b", 0, 0, 0.5], ["S", "8i", 0.2369, 0.2369, 0.1315]], "relaxed_in": "r²SCAN", "starting_structure": "a measured one from the Crystallography Open Database"}, "notes_on_the_results": {"notes": ["It stopped with an error."]}, "run_times": {"this_calculation": ["Octopus, PBEsol ACBN0 self-consistent DFT+U ground state, unfinished (16 atoms, 16 k-points, 32×60×40 real-space grid, spin-polarised): 3 s on 32 vCPUs (Intel Xeon)."]}}